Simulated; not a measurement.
{"formula": "RhSe2", "space_group": "Pa-3", "property": "an insulator's band gap by Slater's half-occupation idea, a semilocal stand-in for GW", "method": {"name": "the DFT-1/2 method, starting from the crystal as relaxed in HSE06", "program": "VASP 6.6.1; Quantum ESPRESSO 7.5 for the free atoms' tabulated potentials", "in_general": "Ferreira, Marques and Teles's method (2008) adds to PBEsol the change in an atom's potential on losing half an electron, cut off to give the widest gap. It is self-consistent, without spin–orbit coupling. Against Tran and Blaha's measured gaps (2017), ours average 0.3 eV too wide for 32 semiconductors (at worst 1.0), and too narrow for five wide-gap oxides (0.5), seven wide-gap halides (1.0), and copper(I) oxide and halides (0.9). Quantum ESPRESSO's atomic code gives that change in the potential, and VASP the levels. Our own scripts trim the change, add it to the PAW data, choose the shells and radii, and find the band edges.", "caveats": ["The method is poor for magnets. In our tests the gaps of Fe₂O₃, MnO and NiO lay 0.6, 1.6 and 3.3 eV under the measured ones, Cr₂O₃'s wasn't widened, and CoO's and EuO's stayed closed. Both spins have the same correction here, but Doumont, Tran and Blaha (2019) did little better on the first five with one that depends on the spin. It can also err the other way: ferromagnetic GdN got a least direct gap of 1.9 eV, for a measured optical gap of 0.9 (Trodahl et al., 2007)."]}, "notes": ["The method is poor for magnets. In our tests the gaps of Fe₂O₃, MnO and NiO lay 0.6, 1.6 and 3.3 eV under the measured ones, Cr₂O₃'s wasn't widened, and CoO's and EuO's stayed closed. Both spins have the same correction here, but Doumont, Tran and Blaha (2019) did little better on the first five with one that depends on the spin. It can also err the other way: ferromagnetic GdN got a least direct gap of 1.9 eV, for a measured optical gap of 0.9 (Trodahl et al., 2007)."], "values": {"band_gap_in_PBEsol-1/2_in_eV": null, "excess_of_the_least_direct_gap_over_the_band_gap_in_PBEsol-1/2_in_eV": null}, "structure": {"cell": {"a": 6.027}, "sites": [["Rh", "4a", 0, 0, 0], ["Se", "8c", 0.3812, 0.3812, 0.3812]], "relaxed_in": "HSE06", "starting_structure": "a calculated one from the Materials Project"}, "notes_on_the_results": {"notes": ["Band gap in PBEsol-1/2, by VASP, on the structure and in the magnetic order that HSE06 gave: not settled, since a moment turned over or died, so that the magnetic order is no longer the ground state's. The state that it went to has no gap, which isn't counted.", "Moments within atomic spheres in PBEsol-1/2: Rh 0.00 μB (HSE06 has 0.69)."]}, "run_times": {"this_calculation": ["VASP, PBEsol-1/2 ground state and band-edge search, with the coarser runs that choose the correction (12 atoms, 5×5×5 k-mesh, spin-polarised): 16 min on 16 vCPUs (AMD EPYC)."]}}